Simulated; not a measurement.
{"material": "amorphous Ta₅₈Ge₄₂ oxide", "family": "optical oxide films and glasses", "design": {"base": "Ta", "second": "Ge", "second_percent": 42, "third": null, "third_percent": 0, "fourth": null, "fourth_percent": 0}, "nominal_atomic_percent": {"Ge": 12.77, "O": 69.6, "Ta": 17.63}, "method": "One cell of this glass, which learned potentials quenched from the melt and DFT then relaxed. One cell's values scatter about the glass's. Springs kept the hot anions from pairing. So fast a quench leaves more disorder than a real glass has, and the composition may really crystallise or unmix. VASP then calculated the cells in r²SCAN+rVV10 at one k-point, without spin. A cell counts as relaxed if no force is over 0.15 eV/Å. A learned potential proposes how the ions follow a strain or a field, and directions in which it slides are pinned. That can leave one cell's modulus a fifth too high. The moduli are Voigt's averages, an upper bound. Neighbours are counted within 1.32 times the cation's usual distance to its three nearest anions, and their means are over the cations. The mean bond length averages each kind of bond's median. The formation energy is from the elements' crystals and molecules, whose runs had their own cutoff and k-meshes, with no correction. The electrons' responses are plain r²SCAN's. The spectrum is of independent electrons on a finer mesh, with the empty bands raised by HSE06's shift. Tauc's line is fitted where α is 30,000 to 200,000 per cm, and no gap is given where it ends well below the cells' lowest transitions. The index is at 633 nm, from ε∞ in a finite field, with that spectrum's dispersion.", "check_against_measurements": {"summary": "Against measurements on dense films and bulk glasses of oxides and oxynitrides, this method's mean error, and its root-mean-square error in a change, were: density 1% low and 5% (45 cases); Young's modulus 18% low and 21% (29 cases); index 1% high and 3% (34 cases); dielectric constant κ 3% low and 37% (76 cases); Tauc gap 13% low and 23% (31 cases, and 1 with no value). Over amorphous materials of all sorts, they were 1% high and 2% for 50 bond lengths, and 1% high and 13% for 53 coordination numbers. No formation energy or thermal conductivity was compared.", "properties": {"density": {"bar": "met", "least_change_taken_as_resolved": "12%"}, "Young's modulus": {"bar": "missed, with an error in a change of 21% (23% among films), against a bar of 11% and 64% for predicting no change", "least_change_taken_as_resolved": "26%"}, "refractive index": {"bar": "missed, with an error in a change of 4.1% among films, against a bar of 3.5% and 19% for predicting no change", "least_change_taken_as_resolved": "7%"}, "dielectric constant κ": {"bar": "missed, with an error in a change of 37% (45% among films), against a bar of 15% and 90% for predicting no change", "least_change_taken_as_resolved": "57%"}, "Tauc gap": {"bar": "missed, with an error in a change of 23%, against a bar of 9% and 39% for predicting no change", "least_change_taken_as_resolved": "26%"}, "mean bond length": {"bar": "missed, with an error in a change of 2.7% among films, against a bar of 2% and 22% for predicting no change", "least_change_taken_as_resolved": "4%"}, "mean coordination number": {"bar": "missed, with an error in a change of 13% (15% among films), against a bar of 10% and 69% for predicting no change", "least_change_taken_as_resolved": "17%"}}}, "atoms_in_the_cell": {"Ge": 13, "O": 71, "Ta": 18}, "density_g_per_cm3": 5.656, "youngs_modulus_gpa": 66.841, "mean_coordination": 5.0, "mean_bond_length_angstrom": 1.882, "formation_energy_ev_per_atom": -2.499, "bulk_modulus_gpa": 44.354, "shear_modulus_gpa": 26.761, "failures": [], "structure_from_the_learned_potential": {"cubic_cell_side_angstrom": 11.648, "positions_angstrom": {"Ge": [[11.048, 11.485, 5.262], [9.346, 0.337, 8.87], [5.68, 9.319, 8.728], [11.105, 6.938, 10.047], [3.843, 3.419, 5.893], [0.117, 5.577, 1.199], [5.923, 1.447, 0.922], [9.066, 0.774, 0.495], [1.354, 10.447, 10.557], [8.846, 6.32, 1.993], [8.836, 9.034, 8.971], [0.054, 2.473, 11.638], [5.137, 1.033, 3.917]], "O": [[1.054, 6.9, 9.344], [2.465, 11.513, 11.342], [2.84, 7.139, 11.56], [10.005, 2.181, 11.555], [4.501, 11.595, 5.15], [11.123, 8.63, 2.382], [3.003, 1.998, 6.308], [2.166, 9.269, 9.574], [2.516, 8.593, 2.395], [10.333, 5.402, 2.145], [8.295, 6.452, 3.615], [7.229, 9.468, 9.55], [2.918, 0.994, 8.814], [4.842, 1.142, 11.222], [0.437, 4.173, 0.233], [6.869, 1.264, 4.488], [0.67, 2.704, 7.439], [4.027, 6.137, 8.926], [8.01, 0.987, 7.891], [8.487, 5.769, 6.102], [9.542, 10.716, 1.117], [3.802, 6.844, 3.769], [5.455, 3.057, 1.541], [1.749, 3.079, 3.098], [4.566, 2.851, 4.255], [5.131, 6.952, 1.396], [6.729, 5.656, 8.323], [1.105, 2.037, 10.308], [10.491, 1.681, 8.731], [3.748, 4.961, 1.915], [9.923, 5.783, 9.613], [5.359, 1.602, 7.193], [11.388, 6.971, 0.144], [7.423, 1.282, 0.133], [1.241, 7.581, 4.664], [6.998, 3.545, 5.995], [5.948, 8.214, 7.384], [2.865, 2.567, 0.711], [0.345, 1.083, 4.402], [3.507, 7.147, 6.648], [11.244, 0.257, 6.901], [7.673, 5.427, 1.029], [10.063, 8.532, 10.268], [8.855, 7.598, 8.017], [5.743, 0.434, 2.34], [2.687, 4.634, 5.278], [4.88, 10.681, 7.999], [8.665, 3.64, 8.109], [0.37, 9.682, 0.101], [0.357, 11.282, 9.411], [1.482, 6.108, 2.115], [9.769, 2.459, 5.658], [5.401, 4.935, 11.136], [4.596, 8.506, 9.813], [0.036, 9.911, 4.899], [3.527, 3.354, 9.83], [2.076, 11.393, 6.943], [10.605, 4.943, 7.243], [8.936, 7.852, 1.15], [4.612, 4.355, 7.195], [6.285, 3.119, 9.204], [1.399, 10.824, 2.848], [3.381, 1.126, 2.926], [9.156, 11.509, 10.518], [5.929, 6.06, 5.514], [0.423, 1.4, 1.366], [8.972, 1.332, 2.299], [6.116, 4.966, 3.236], [8.429, 3.614, 3.78], [9.436, 0.036, 4.694], [9.51, 10.38, 8.123]], "Ta": [[0.967, 0.908, 8.106], [8.845, 5.649, 7.919], [7.471, 5.006, 4.63], [3.441, 3.162, 2.382], [5.85, 5.175, 1.399], [5.371, 6.448, 7.173], [8.627, 1.698, 4.071], [10.3, 9.106, 0.697], [6.959, 2.508, 7.555], [0.912, 9.082, 3.431], [2.689, 6.506, 5.143], [10.453, 3.083, 7.252], [2.913, 7.548, 9.793], [3.24, 6.957, 1.842], [1.422, 1.064, 2.899], [3.09, 1.571, 10.672], [3.9, 0.316, 6.941], [4.936, 4.417, 9.44]]}}, "structure_relaxed_by_dft": {"cubic_cell_side_angstrom": 11.615, "positions_angstrom": {"Ge": [[11.038, 11.487, 5.261], [9.392, 0.323, 8.815], [5.661, 9.308, 8.752], [11.053, 6.894, 10.039], [3.838, 3.4, 5.873], [0.141, 5.564, 1.219], [5.921, 1.418, 0.913], [9.056, 0.784, 0.474], [1.334, 10.416, 10.523], [8.839, 6.292, 1.999], [8.813, 9.012, 8.958], [0.043, 2.494, 11.584], [5.117, 0.994, 3.897]], "O": [[1.028, 6.846, 9.313], [2.465, 11.471, 11.305], [2.805, 7.116, 11.535], [9.955, 2.226, 11.506], [4.479, 11.518, 5.131], [11.071, 8.589, 2.389], [2.977, 1.982, 6.28], [2.137, 9.23, 9.534], [2.53, 8.597, 2.412], [10.327, 5.376, 2.174], [8.275, 6.443, 3.619], [7.217, 9.477, 9.564], [2.909, 0.987, 8.783], [4.84, 1.123, 11.178], [0.458, 4.193, 0.196], [6.841, 1.259, 4.473], [0.695, 2.754, 7.423], [4.028, 6.113, 8.91], [8.041, 0.953, 7.833], [8.443, 5.733, 6.111], [9.491, 10.701, 1.128], [3.803, 6.824, 3.771], [5.445, 3.024, 1.551], [1.736, 3.092, 3.063], [4.567, 2.831, 4.245], [5.144, 6.936, 1.384], [6.684, 5.619, 8.328], [1.109, 2.045, 10.257], [10.491, 1.723, 8.737], [3.743, 4.961, 1.866], [9.845, 5.741, 9.649], [5.334, 1.58, 7.138], [11.358, 6.955, 0.165], [7.409, 1.267, 0.092], [1.219, 7.552, 4.663], [6.968, 3.532, 5.961], [5.956, 8.207, 7.402], [2.864, 2.539, 0.728], [0.385, 1.1, 4.394], [3.489, 7.135, 6.641], [11.17, 0.332, 6.904], [7.677, 5.389, 1.027], [10.043, 8.503, 10.246], [8.8, 7.567, 8.016], [5.73, 0.392, 2.321], [2.68, 4.596, 5.223], [4.846, 10.644, 7.995], [8.632, 3.606, 8.077], [0.369, 9.652, 0.119], [0.333, 11.26, 9.382], [1.5, 6.098, 2.148], [9.74, 2.484, 5.633], [5.429, 4.886, 11.095], [4.569, 8.479, 9.816], [0.062, 9.908, 4.909], [3.529, 3.335, 9.797], [2.025, 11.373, 6.925], [10.567, 4.961, 7.27], [8.899, 7.82, 1.143], [4.589, 4.35, 7.175], [6.273, 3.056, 9.153], [1.347, 10.801, 2.798], [3.377, 1.121, 2.928], [9.194, 11.469, 10.471], [5.899, 6.06, 5.507], [0.395, 1.398, 1.331], [8.936, 1.353, 2.267], [6.075, 4.938, 3.232], [8.408, 3.625, 3.744], [9.429, 0.061, 4.665], [9.516, 10.323, 8.071]], "Ta": [[0.968, 0.964, 8.118], [8.783, 5.624, 7.932], [7.432, 4.999, 4.619], [3.449, 3.177, 2.397], [5.849, 5.149, 1.38], [5.335, 6.459, 7.167], [8.598, 1.712, 4.043], [10.254, 9.089, 0.7], [6.959, 2.455, 7.502], [0.9, 9.057, 3.427], [2.667, 6.476, 5.13], [10.434, 3.095, 7.231], [2.88, 7.508, 9.759], [3.256, 6.963, 1.84], [1.421, 1.069, 2.859], [3.089, 1.571, 10.649], [3.861, 0.294, 6.915], [4.954, 4.385, 9.391]]}}, "run_times": ["melt and quench on the learned potential PET-MAD-S 1.6 (with VASP's single points, to correct its pressure), 6 runs (102 atoms): 7,364 to 14,751 s each on 4 vCPUs (AMD EPYC, Intel Xeon).", "r²SCAN+rVV10 relaxation in VASP, 6 runs (102 atoms): 1,117 to 2,859 s each on 16 vCPUs (AMD EPYC, Intel Xeon).", "r²SCAN response to a field in VASP, 4 runs (102 atoms): 2,128 to 3,146 s each on 16 vCPUs (AMD EPYC, Intel Xeon).", "r²SCAN+rVV10 force constants in VASP, 4 runs (102 atoms): 1,344 to 2,083 s each on 16 vCPUs (AMD EPYC).", "r²SCAN+rVV10 elastic constants in VASP, 6 runs (102 atoms): 1,736 to 2,415 s each on 16 vCPUs (AMD EPYC, Intel Xeon).", "HSE06 levels in VASP, 4 runs (102 atoms): 250 to 414 s each on 16 vCPUs (AMD EPYC, Intel Xeon).", "r²SCAN optical spectrum in VASP, 4 runs (102 atoms): 761 to 1,845 s each on 16 vCPUs (AMD EPYC, Intel Xeon).", "r²SCAN response to a field in VASP (again, by damped steps, as the Born charges had missed their sum rule) (102 atoms): 4,912 s on 16 vCPUs (AMD EPYC)."]}